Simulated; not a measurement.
{"formula": "Pd5Al6", "space_group": "Immm", "property": "relaxed structure and formation energy", "method": {"name": "r²SCAN", "program": "dft", "known_error": "On alloys and other crystals with few anions or none in our tests, it missed measured formation enthalpies by 0.05 eV per atom and volumes by 1.5% on average. Its competing phases and elements may have used any of our builds. Put on one zero, their energies agreed within 0.13 meV per atom in nine of ten, but about one magnetic run in fifty ended in another state."}, "notes": ["A learned potential took the relaxation's first steps, and DFT finished it. No distortion of lower symmetry was looked for, except any that an order of spins or orbitals brings, so the crystal may be unstable against one.", "The hull is built from a list of measured and predicted phases of these elements, in the same method. Most of those were relaxed by a learned potential and then loosely by DFT, which in a few left the potential's cell as it was.", "In our tests the cohesive energies of 22 transition metals missed by 0.4 eV per atom on average, and a compound carries its elements' errors in proportion.", "The states at the Fermi level are averaged over about 0.1 eV.", "A label such as Pd1 counts that element's sites, in the structure's order.", "The formation energy is relative to fcc Pd (ferromagnetic in r²SCAN, unlike the real metal; the moments lower that metal by about 10 meV per Pd atom) and fcc Al.", "Our list of phases has no other structure of this formula, so none was compared."], "structure": {"cell": {"a": 4.241, "b": 6.127, "c": 12.646}, "sites": [["Pd", "2a", 0, 0, 0], ["Pd", "4i", 0, 0, 0.3298], ["Pd", "4j", 0.5, 0, 0.1681], ["Al", "4h", 0, 0.2334, 0.5], ["Al", "8l", 0, 0.2588, 0.1598]], "relaxed_in": "r²SCAN", "before_relaxation": {"source": "a calculated one from the Alexandria database", "space_group": "Immm", "cell": {"a": 4.281, "b": 6.177, "c": 12.73}, "sites": [["Pd", "2a", 0, 0, 0], ["Pd", "4i", 0, 0, 0.3308], ["Pd", "4j", 0.5, 0, 0.1682], ["Al", "4h", 0, 0.234, 0.5], ["Al", "8l", 0, 0.2588, 0.1598]]}}, "values": {"formation_energy_eV_per_atom": -0.828, "energy_above_hull_meV_per_atom": 43, "cohesive_energy_eV_per_atom": 4.65, "band_gap_eV": 0.0, "states_at_fermi_level_per_eV_per_atom": 0.3, "unenhanced_sommerfeld_coefficient_mJ_per_K2_per_mol_of_atoms": 0.72, "density_g_per_cm3": 7.01, "volume_Å3_per_atom": 14.94, "magnetic_order": "none", "dimensions_of_bonding": 3, "is_polar": false, "nearest_neighbours_Å": {"Pd–Al": 2.57}, "neighbours": {"Pd1": "8 Al (4 at 2.57 and 4 at 2.68 Å) and 4 Pd at 3.00 Å [distorted cuboctahedron]", "Pd2": "8 Al (2 at 2.58, 4 at 2.59 and 2 at 2.67 Å) and 4 Pd (2 at 2.95 and 2 at 3.06 Å) [distorted anticuboctahedron]", "Pd3": "8 Al (2 at 2.63, 4 at 2.65 and 2 at 2.68 Å) and 6 Pd (2 at 2.95, 2 at 3.00 and 2 at 3.06 Å)", "Al1": "6 Pd (2 at 2.58 and 4 at 2.68 Å) and 5 Al (1 at 2.86 and 4 at 2.93 Å)", "Al2": "7 Pd at 2.57 to 2.67 Å and 3 Al (2 at 2.93 and 1 at 2.96 Å)"}, "lowest_mixture_of_other_formulas": [{"formula": "PdAl", "space_group": "P2_13", "share_of_atoms": 0.545, "formation_energy_eV_per_atom": -0.926, "structure_is_from": "the Materials Project"}, {"formula": "Pd2Al3", "space_group": "P-3m1", "share_of_atoms": 0.455, "formation_energy_eV_per_atom": -0.804, "structure_is_from": "the Materials Project"}], "energy_above_that_mixture_meV_per_atom": 43}, "notes_on_the_results": {"notes": ["The relaxed crystal is itself among the listed phases, one from Alexandria.", "No lower state came from starting with parallel spins."]}, "run_times": {"relaxation_and_ground_state": ["The learned potential PET-MAD, first guess at the structure, which DFT may not use (11 atoms): 10 s on 4 vCPUs (Intel Xeon).", "r²SCAN single point, 5 runs (11 atoms): from 11 s (72 k-points, spin-polarised) to 19 s (540 k-points) on 4 vCPUs (AMD EPYC), summing to 73 s.", "r²SCAN relaxation, 2 runs (11 atoms): 10 s (243 k-points, 7 steps) and 16 s (540 k-points, 5 steps) on 16 vCPUs (AMD EPYC).", "r²SCAN single point with band energies (11 atoms, 320 k-points, bands at 210 k-points): 8 s on 16 vCPUs (AMD EPYC).", "Together these used 15 vCPU-minutes."]}}